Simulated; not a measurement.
{"formula": "Mn(H2PO4)2·2H2O", "space_group": "P2_1/c", "property": "dielectric response", "method": {"name": "r²SCAN+U+rVV10 (U = 1.7 eV on Mn) finite displacements for the vibrations and the Born charges, by forces and Berry phases, and HSE06 perturbation theory for the electronic permittivity, at 0 K, in its magnetic order", "program": "dft", "known_error": "In our tests of this method on magnetic insulators in which HSE06 gave a value, most of them with a U, the electronic permittivity was typically 5% from the measured one (12 crystals, whose mean errors reached 10%), and the static one typically 7% (15, many measured at room temperature, whose mean errors reached 21%), but no tested crystal was molecular or hydrogen-bonded or was made of layers or chains."}, "notes": ["Perturbation theory here doesn't take r²SCAN with spin, so the electronic permittivity is HSE06's, on the same structure.", "Any group that turns in the real crystal, and would add to the static permittivity, is held here in one orientation.", "The indices and the reflectance, at normal incidence, hold well below the gap and above the vibrations, and the polarisability is by Clausius and Mossotti's relation. A single permittivity is a mean over directions, and the single index and the reflectance follow from the mean electronic permittivity. The principal indices are listed lowest first, and the birefringence is their spread.", "Tensors have x along a and y in the plane of a and b, and a Born tensor is that of the atom at its site's listed position, with a row for each direction of the field. An element's sites are numbered in the structure's order.", "The listed frequencies are harmonic, at Γ and transverse, with each degenerate set given once. Stability away from Γ wasn't calculated.", "The remaining notes are on the crystal's structure and ground state.", "In our tests on oxides of divalent Mn or Ni, the gap in r²SCAN with a U was mostly too narrow, by up to 1.8 eV.", "r²SCAN+U+rVV10 can choose the wrong magnetic order, or give one to a crystal that really has none."], "caution": "Some of these results are doubtful; see the notes after them.", "values": {"static_permittivity": 5.51, "electronic_permittivity": 2.41, "ionic_permittivity": 3.1, "refractive_index": 1.55, "principal_refractive_indices": [1.514, 1.56, 1.583], "birefringence": 0.069, "reflectance_below_the_gap": 0.047, "electronic_polarisability_Å3_per_formula_unit": 14.6, "static_permittivity_tensor": [[5.22, 0, -0.08], [0, 5.34, 0], [-0.08, 0, 5.97]], "electronic_permittivity_tensor": [[2.36, 0, -0.1], [0, 2.43, 0], [-0.1, 0, 2.44]], "born_charges_e": [{"site": "Mn", "mean": 2.43, "tensor": [[2.28, -0.02, 0.01], [-0.11, 2.69, 0.08], [-0.11, -0.15, 2.32]]}, {"site": "H1", "mean": 0.81, "tensor": [[0.57, 0.34, -0.43], [0.21, 0.7, -0.45], [-0.34, -0.68, 1.17]]}, {"site": "H2", "mean": 0.77, "tensor": [[0.44, 0.13, -0.19], [0.22, 0.61, -0.51], [-0.36, -0.46, 1.26]]}, {"site": "H3", "mean": 0.66, "tensor": [[0.52, -0.36, 0.19], [-0.26, 0.96, -0.33], [0.12, -0.31, 0.51]]}, {"site": "H4", "mean": 0.7, "tensor": [[1.14, -0.46, -0.24], [-0.54, 0.58, 0.15], [-0.21, 0.13, 0.39]]}, {"site": "P", "mean": 3.36, "tensor": [[3.11, -0.14, -0.3], [-0.15, 3.37, 0.11], [-0.07, 0.07, 3.6]]}, {"site": "O1", "mean": -1.67, "tensor": [[-1.08, -0.13, 0.56], [-0.16, -1.56, 0.3], [0.43, 0.24, -2.36]]}, {"site": "O2", "mean": -1.52, "tensor": [[-1.88, 0.22, 0.41], [0.2, -1.26, 0.33], [0.43, 0.38, -1.41]]}, {"site": "O3", "mean": -1.64, "tensor": [[-1.49, 0.06, 0.22], [0.07, -2.29, 0.27], [0.24, 0.26, -1.14]]}, {"site": "O4", "mean": -1.39, "tensor": [[-1.14, 0.21, -0.19], [0.18, -1.2, 0.57], [-0.23, 0.54, -1.83]]}, {"site": "O5", "mean": -1.31, "tensor": [[-1.32, -0.06, -0.03], [-0.15, -1.25, -0.01], [0.05, -0.03, -1.36]]}], "infrared_active_frequencies_cm-1": [77, 79, 93, 100, 104, 128, 134, 146, 149, 165, 181, 197, 234, 241, 250, 258, 277, 292, 304, 348, 364, 370, 392, 406, 451, 492, 498, 503, 515, 547, 566, 622, 641, 732, 744, 885, 887, 896, 900, 938, 946, 954, 963, 963, 992, 1037, 1070, 1106, 1129, 1219, 1222, 1229, 1283, 1676, 1676, 2814, 2866, 2994, 3047, 3143, 3187, 3366, 3386], "permittivity_that_each_adds": [0.17, 0.01, 0.0, 0.1, 0.0, 0.25, 0.11, 0.22, 0.0, 0.05, 0.19, 0.06, 0.27, 0.05, 0.01, 0.17, 0.13, 0.04, 0.02, 0.02, 0.06, 0.02, 0.06, 0.01, 0.01, 0.14, 0.01, 0.05, 0.08, 0.01, 0.01, 0.01, 0.01, 0.02, 0.0, 0.0, 0.02, 0.02, 0.04, 0.0, 0.07, 0.03, 0.03, 0.0, 0.0, 0.11, 0.07, 0.01, 0.05, 0.0, 0.01, 0.01, 0.03, 0.01, 0.0, 0.05, 0.02, 0.05, 0.0, 0.02, 0.01, 0.01, 0.01], "other_optical_frequencies_cm-1": [65, 80, 85, 97, 102, 122, 129, 156, 160, 195, 206, 228, 245, 248, 286, 296, 321, 349, 369, 394, 405, 437, 487, 499, 516, 520, 548, 567, 639, 644, 719, 727, 882, 884, 916, 921, 955, 970, 972, 978, 986, 994, 1055, 1109, 1113, 1129, 1222, 1224, 1234, 1326, 1671, 1675, 2816, 2888, 2993, 3024, 3133, 3142, 3368, 3384], "highest_polar_longitudinal_frequency_cm-1": 3410}, "structure": {"cell": {"a": 5.261, "b": 10.183, "c": 8.67, "beta": 124.43}, "sites": [["Mn", "2a", 0, 0, 0], ["H", "4e", 0.1205, 0.2235, 0.5096], ["H", "4e", 0.4485, 0.609, 0.0945], ["H", "4e", 0.3962, 0.0458, 0.7194], ["H", "4e", 0.3849, 0.5772, 0.3223], ["P", "4e", 0.0959, 0.7157, 0.8383], ["O", "4e", 0.0232, 0.169, 0.8571], ["O", "4e", 0.1394, 0.17, 0.614], ["O", "4e", 0.1371, 0.6368, 0.3637], ["O", "4e", 0.4076, 0.6424, 0.9741], ["O", "4e", 0.4917, 0.0363, 0.2198]], "relaxed_in": "r²SCAN+U+rVV10 (U = 1.7 eV on Mn)", "starting_structure": "a measured one from the Crystallography Open Database"}, "ground_state": {"method": "r²SCAN+U+rVV10", "program": "dft", "energy_above_hull_meV_per_atom": 0, "magnetic_order": "antiferromagnetic"}, "notes_on_the_results": {"notes": ["Light that passes straight through the layers has indices of 1.560 and 1.583, which differ by 0.023.", "For a field straight across the layers the static permittivity is 5.39. Of the 3.10 that the ions add to the mean permittivity, 0.27 comes from the vibration at 234 cm⁻¹ (kinetic energy 71% O and 20% Mn). The lowest vibration that adds 0.1 or more is at 77 cm⁻¹ (84% O), and adds 0.17. The polar vibrations' mean frequency, weighted by what each adds and taken over inverse squares, is 179 cm⁻¹.", "The lowest optical vibration's kinetic energy is 75% O and 23% P, and the highest one's 94% H.", "A proton lies in a short hydrogen bond, which harmonic vibrations describe poorly.", "The structure's symmetry forbids piezoelectricity.", "For comparison, the crystal was relaxed again and calculated wholly in PBEsol, with a U of 3.9 eV on Mn, without dispersion forces. Its volume there is 0.3% larger. Its gap on the k-mesh is then 4.61 eV. That gives a mean electronic permittivity of 2.61 and a static one of 6.36, with the lowest vibration at 70 cm⁻¹. That relaxation, and any run in PBEsol with phonons or Berry phases, count in this record's times, but not in its values."]}, "run_times": {"this_property": ["r²SCAN+U+rVV10 finite-difference Γ-point phonons with their ground state (42 atoms, 36 k-points, spin-polarised): 32 min on 16 vCPUs (AMD EPYC).", "r²SCAN+U+rVV10 single point with Berry-phase polarisation, 64 runs (42 atoms, 60 k-points, spin-polarised): 20 to 37 s each on 16 vCPUs (AMD EPYC), summing to 32 min.", "HSE06 single point (42 atoms, 8 k-points, spin-polarised): 32 s on 16 vCPUs (AMD EPYC).", "HSE06 DFPT permittivity and Born charges with their ground state (42 atoms, 8 k-points, further k-points of its own for the field's response, spin-polarised): 6.2 min on 32 vCPUs (AMD EPYC).", "PBEsol+U single point (42 atoms, 36 k-points, spin-polarised): 12 s on 16 vCPUs (AMD EPYC).", "PBEsol+U relaxation, 2 runs (42 atoms, spin-polarised): 29 s (108 k-points, 2 steps) and 36 s (36 k-points, 12 steps) on 16 vCPUs (AMD EPYC).", "PBEsol+U single point with band energies, 3 runs (42 atoms, 108 k-points, spin-polarised): from 25 s (bands at 15 k-points) to 53 s (bands at 106 k-points) on 16 vCPUs (AMD EPYC), summing to 1.9 min.", "PBEsol+U DFPT Γ-point phonons, permittivity and Born charges with their ground state (42 atoms, 36 k-points, further k-points of its own for the field's response, spin-polarised): 4.0 min on 16 vCPUs (AMD EPYC).", "Together these used 22 vCPU-hours."]}}